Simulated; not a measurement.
{"formula": "Fe3Rh", "space_group": "Fm-3m", "property": "magnetic ground state among collinear orders", "method": {"name": "r²SCAN", "program": "dft", "known_error": "On metals of V to Ni other than oxides and halides in our tests, it told rightly whether a magnet has a net moment or is an antiferromagnet in 82 of 96, made strong magnets' net moments 14% too large on average, and gave moments to 13 of 22 that have no magnetic order. Its competing phases and elements may have used any of our builds. Put on one zero, their energies agreed within 0.13 meV per atom in nine of ten, but about one magnetic run in fifty ended in another state."}, "notes": ["The moments are spins alone, and a site's is that within a sphere whose radius is about 0.4 of its atom's shortest bond.", "A label such as Fe1 counts that element's sites, in the structure's order.", "Moments that are too large can reverse the polarisation's sign, as they do in iron.", "r²SCAN puts the magnetic metals Cr, Fe and Co too low in energy beside many of their compounds, so one that has been made can seem unstable, most of all where that element is among its competing phases.", "In our tests r²SCAN made most magnetic metals' net moments too large, a few by over half. A weak moment can be several times too large, and even a large one may not be real."], "caution": "Some of these results are doubtful; see the notes after them.", "values": {"magnetic_order": "ferromagnetic", "kind_of_order_is_decided_in_this_method": true, "net_moment_μB_per_formula_unit": 9.58, "magnetisation_T": 2.22, "site_moments_μB": {"Fe1": 2.81, "Fe2": 3.12, "Rh": 1.0}, "spin_polarisation_at_fermi_level_percent": -36, "list_of_orders": [{"order": "parallel spins", "energy_meV_per_magnetic_atom": 0}, {"order": "spins opposed in 1/4 of the Fe1–Fe2 pairs at 2.54 Å and 1/3 of the Fe2–Fe2 pairs at 2.93 Å", "energy_meV_per_magnetic_atom": 226}, {"order": "spins opposed in 1/4 of the Fe1–Fe2 pairs at 2.54 Å and half of the Fe2–Fe2 pairs at 2.93 Å", "energy_meV_per_magnetic_atom": 245}, {"order": "spins opposed in all of the Fe1–Fe2 pairs at 2.54 Å and none of the Fe2–Fe2 pairs at 2.93 Å", "energy_meV_per_magnetic_atom": 540}]}, "measured": ["Measured on Fe0.75Rh0.25 (alloy): saturation moment per atom 2.39 μB (0 K)."], "structure": {"cell": {"a": 5.862}, "sites": [["Fe", "4a", 0, 0, 0], ["Fe", "8c", 0.25, 0.25, 0.25], ["Rh", "4b", 0.5, 0.5, 0.5]], "relaxed_in": "r²SCAN", "starting_structure": "a calculated one from the Open Quantum Materials Database"}, "ground_state": {"method": "r²SCAN", "program": "dft", "energy_above_hull_meV_per_atom": 23}, "notes_on_the_results": {"notes": ["By their coarse meshes of k-points, the list's energies can be several meV off.", "The polarisation is averaged over about 0.1 eV, and is negative since it favours the minority spin.", "The crystal lies 23 meV per atom above another structure of this formula, one from Alexandria in space group P4/mmm.", "This is the lowest state found from ten collinear starts. The list's distances and energies, per Fe, are from rougher runs with fewer k-points, on the structure relaxed from parallel spins. With the two compared states relaxed and with the full k-points, the best other state (spins opposed in 1/4 of the Fe1–Fe2 pairs at 2.54 Å and half of Fe2–Fe2 at 2.93 Å) lies 231 meV per Fe higher. The list leaves out further states, from +325 up.", "The ground state leaves out spin–orbit coupling, which is strong on Rh, and can change or remove the moments, and with them the order and any gap."]}}